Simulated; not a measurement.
{"film": "amorphous In–Ga–Zn oxide (In:Ga:Zn = 1:2:1)", "defect": "one added H", "method": "Plane-wave PAW DFT in VASP 6.6.1, with the potentials In_d, Ga_d_GW, Zn, O and H, at 450 eV, in a periodic amorphous cell of about 72 metal atoms, made self-consistent at the one k-point (¼, ¼, ¼). Each run begins with a rough one in PBEsol, which in a charged cell gives a BRMIX warning, as it starts from neutral atoms. Every run is a single point at a structure that r²SCAN relaxed in our DFT code, in a cell that a learned potential had quenched. A defect's structure is a minimum from a search about one site. It needn't be the lowest there, nor its charge the stable one. The cell has one defect for about 100 O, and a uniform background cancels any charge. Its O are matched to the perfect film's by the least movement, which also names any vacant site, and a distance from the defect is from the nearest of that site and its H. r²SCAN and LAK are meta-GGAs, and HSE06 is a screened hybrid. A shift is a core electron's binding energy, as XPS sees it, less its element's mean in the perfect cell. An initial-state shift has no hole, and is that of the depth of r²SCAN's 1s level, for the metals too. A shift with the hole comes from the cost in total energy of taking an electron from one atom's O 1s, In 3d, Ga 2p or Zn 2p shell and out of the cell, while the valence electrons relax, without spin, and the atoms and the other core electrons are held. That cost less the 1s level's depth is set against its mean over eight O, or two atoms of that metal, drawn at random from the perfect cell, and the difference is added to the initial-state shift. A defect's cell is aligned with the perfect one on the levels of the half of the atoms that lie furthest from the defect. The atoms described are any hydroxyl's O, the nearest metal to any H on metal and, where electrons are trapped, the nearby metal or pair of metals whose spheres gain most s electrons in r²SCAN. Beside an H, those must also match the metals that hold the electrons in our DFT code. If that leaves no O or no metal, the most changed one is added, which is that within 4 Å whose 1s level the defect moves most, up or down. In, Ga and Zn count as bonded to O within 2.65, 2.35 and 2.5 Å, and to H within 2.45, 2.2 and 2.25, and H to O within 1.3.", "film's_making": "The film is modelled by 8 cubic, periodic and stoichiometric cells of 171 atoms, with no surface and no hydrogen of their own. A learned potential cooled each from a melt, at 10 K/ps from 1,900 to 700 K, at no pressure. r²SCAN relaxed the cells to zero pressure, though a cube keeps a shear stress of about 1 GPa, and aged them: it put a vacancy (neutral, and +2) or a proton at each O, or a hydride beside each metal atom, relaxed, undid that and relaxed again, and kept any form that was over 0.04 eV lower with no O–O or metal–metal bond. A wider search can still find lower ones. A sputtered or ALD film isn't made so, and its structure may differ.", "known_errors": "An initial-state shift can have the wrong sign beside a defect: in our first 450 or so defects, r²SCAN's hole added 0.4 to 1.0 eV at a hydroxyl, and took 0.3 to 1.0 eV from a metal with trapped electrons, 0.2 ± 0.1 from a hydride's metal and 0.1 ± 0.2 from an O beside a vacancy. Beside a charged defect that was alone, with no free carriers, the shifts would be roughly 0.2 eV higher for each positive charge and lower for each negative one, which can be 100% of them, and that isn't added. The few drawn atoms leave the zero of the shifts with a hole unsure by about 0.04 eV, or 8% of a shift of 0.5 eV. In five defects' cells, a cutoff of 600 eV or four k-points moved r²SCAN's shifts by at most 0.01 eV, or 2% of their mean size. Between gases, such shifts were within about 5% of those of PySCF with all electrons, though each metal had only two or three gases. No larger cell was tried, and no second code has repeated a film.", "lab_check": "Against hydroxyls' measured O 1s shifts in eight crystalline hydroxides and oxyhydroxides, r²SCAN's were 14% (0.16 eV) off on average, mostly too small, which passes our bar of 25%. LAK's and HSE06's were 12% off. In amorphous InGaZnO₄, ZnGa₂O₄ and ZnAl₂O₄, seven separations of O 1s from a metal's line, less the same in that metal's own oxide, were 92% (0.23 eV) off in r²SCAN, which misses that bar, though the sources themselves scatter by 0.1 to 0.3 eV. The shifts of metal–metal bonds in GaSe and InSe had the right sign and were 33% too small, but are too few for a test. No shift at a vacancy or a hydride was checked.", "series": "XPS shifts: added H atoms in amorphous In–Ga–Zn oxide (In:Ga:Zn = 1:2:1)", "cell": {"name": "cell 7, site 89", "atoms_with_no_defect": "In18 Ga36 Zn18 O99", "side_Å": 12.81, "film's_density_g/cm³": 5.66}, "charge": "−1", "hydrogen_is": "H on metal", "atoms_within_4_Å_of_the_defect_or_described_below,_by_their_numbers_in_this_cell,_xyz_in_Å": "H 171: 0.00 0.00 0.00; Zn 54: -0.96 -1.04 -0.92; Ga 53: 0.81 -1.12 1.28; Zn 63: 0.98 1.96 1.01; O 129: 0.65 0.52 2.32; O 96: 0.12 -2.48 0.22; Ga 28: 0.77 1.31 -2.04; O 89: -0.93 0.70 -2.39; O 131: 2.20 0.24 -1.60; O 160: 0.51 2.69 -0.73; O 91: -2.05 -1.01 1.74; O 158: 2.66 -1.01 1.28; O 168: -2.20 2.20 0.42; O 165: -0.42 -2.10 -2.47; O 92: -2.92 -0.90 -1.28; In 12: -2.71 1.39 -1.40; Ga 51: 1.06 -2.92 -1.33; O 118: 0.28 -2.10 2.92; O 78: 2.94 1.85 1.08; Zn 57: 2.64 0.51 2.58; In 14: 3.77 0.18 -0.05; Zn 59: -3.39 -1.68 0.43; Zn 61: -0.13 -0.34 3.87", "about_this_form": ["This form came from a search for H on metal, which usually isn't the lowest at this charge: in r²SCAN a hydroxyl beside a metal–metal bond is often lower."], "atoms": [{"line": "O 1s of atom 96", "is": "the most changed O within 4 Å", "neighbours_(and_how_many_O_each_metal_has)": "Ga at 1.86 Å (4 O), Ga at 1.87 Å (5 O), Zn at 2.13 Å (4 O), In at 2.57 Å (7 O)", "from_the_defect_Å": 2.49, "in_the_perfect_film": "Ga at 1.78 Å (4 O), Ga at 1.84 Å (5 O), Zn at 1.89 Å (4 O)", "moved_from_there_Å": 0.73, "initial-state_shift_in_r²SCAN_eV": -0.3, "of_which_the_change_from_the_perfect_film_eV": -0.52, "shift_with_the_hole_eV": {"r²SCAN": -0.45, "LAK": -0.46, "HSE06": -0.47}}, {"line": "Zn 2p of atom 54", "is": "the nearest metal to an H on metal", "neighbours": "O at 1.95, 1.99, 2.13 and 2.28 Å; H at 1.69 Å; nearest metal Ga at 2.79 Å", "from_the_defect_Å": 1.69, "in_the_perfect_film": "O at 1.89, 1.90, 1.99 and 2.09 Å; nearest metal Zn at 2.66 Å", "moved_from_there_Å": 0.82, "initial-state_shift_in_r²SCAN_eV": 0.17, "of_which_the_change_from_the_perfect_film_eV": 0.23, "shift_with_the_hole_eV": {"r²SCAN": -0.05, "LAK": -0.04, "HSE06": -0.06}}], "other_atoms_within_4_Å": {"columns": "the atom (and its neighbours), its distance from the defect in Å, its initial-state shift in r²SCAN, and the change in that from the perfect film, in eV", "rows": ["Ga 53 (4 O and 1 H, was 4 O) 1.88 -0.15 -0.08", "Zn 63 (4 O) 2.41 -0.17 -0.04", "O 129 (GaZn3) 2.47 -0.04 -0.36", "Ga 28 (4 O) 2.55 -0.02 0.08", "O 89 (In2GaZn, was In2Ga) 2.66 0.18 0.22", "O 131 (InGaZn) 2.73 -0.24 -0.08", "O 160 (InGaZn2) 2.84 0.14 -0.04", "O 91 (InGaZn) 2.87 -0.11 -0.16", "O 158 (InGaZn) 3.12 -0.68 -0.25", "O 168 (In2Zn) 3.14 -0.57 0.02", "O 165 (In2GaZn) 3.27 -0.45 0.00", "O 92 (InGaZn2) 3.31 0.29 -0.15", "In 12 (5 O) 3.35 0.18 0.11", "Ga 51 (5 O) 3.38 -0.02 -0.07", "O 118 (InGa2Zn) 3.61 0.39 -0.31", "O 78 (InZn3) 3.64 -0.45 -0.08", "Zn 57 (4 O, was 5 O) 3.72 -0.20 -0.08", "In 14 (6 O) 3.78 -0.34 -0.03", "Zn 59 (4 O) 3.81 -0.15 -0.36", "Zn 61 (4 O) 3.89 -0.07 -0.29"]}, "initial-state_shifts_in_r²SCAN_of_the_cell's_99_O": {"mean_change_from_the_perfect_film_of_the_12_within_4_Å_eV": -0.14, "greatest_eV": {"here": 0.84, "at_the_same_sites_in_the_perfect_film": 0.83}, "number_over_+0.8_eV": {"here": 2, "at_the_same_sites_in_the_perfect_film": 3}}, "rough_addition_to_the_shifts_beside_the_defect_if_it_were_alone,_with_no_background_or_free_carriers,_as_a_point_charge_in_the_film's_calculated_static_permittivity_eV": -0.21, "mean_seconds_for_one_hole_on_16_vCPUs,_with_the_last_two_starting_from_r²SCAN's_orbitals": {"the start in PBEsol": 319, "r²SCAN": 584, "LAK": 655, "HSE06": 3156}, "run_times": ["r²SCAN ground state, with core levels and field gradients, in VASP, 2 runs (171 to 172 atoms): 662 to 799 s each on 16 vCPUs (AMD EPYC, Intel Xeon).", "single points with a core hole in r²SCAN, then LAK, then HSE06, in VASP, 2 runs (172 atoms): 3,931 to 5,497 s each on 16 vCPUs (AMD EPYC).", "LAK ground state, with core levels and field gradients, in VASP (172 atoms): 799 s on 16 vCPUs (AMD EPYC).", "HSE06 ground state, with core levels and field gradients, in VASP (172 atoms): 3,494 s on 16 vCPUs (AMD EPYC)."]}